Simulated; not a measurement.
{"title": "Diffusion of K through Ti, by vacancies", "series": ["Guests in Ti, on the host's site", "K in elemental metals, on the host's site"], "method": "Plane-wave PAW DFT in our DFT code, in a neutral periodic cell of the ideal crystal, of fixed size, at 0 K, with no zero-point energy or spin–orbit coupling. The learned potential PET-OMat-S 1.0 proposed starting structures, and gives none of the values. r²SCAN relaxed them with quicker settings: a 2×2×2 k-mesh, a smearing of 0.2 eV, coarser grids, larger cores for a host's late metals, and plane waves that fade out around 390 eV. r²SCAN's energies are single points at those structures, on a 6×6×5 mesh (interpolated from a coarser one) with that cutoff at 390 eV and a search for lower electronic and magnetic states, and are extrapolated from a smearing of 0.1 eV to none. PBEsol, RPBE and optB86b-vdW gave single points on the coarse mesh, with spin only where r²SCAN has moments and with those structures stretched to each one's own lattice, and take r²SCAN's correction for the mesh.", "search": "The potential found 7 forms and tried 45 paths between them. r²SCAN then made 8 relaxations, screened the saddles that could matter by single points, and made 6 climbing-image elastic bands, from bent starts. No saddle's vibrations were calculated. The search allows one vacancy, within 5.2 Å of the guest, and at most one host atom on a wrong site, so it leaves out clusters of vacancies. This is diffusion through the perfect lattice, while in a real film grain boundaries are often much faster.", "definitions": "The migration barrier is the highest saddle of the lowest path found on which the guest can travel without end, over the defect's lowest form. The pair has to travel as a whole, so the vacancy must also get round the guest, or leave it and come back. A binding energy is positive where the two attract. The activation energies are the highest saddle over the lone guest on its site, with and without the cost of making the vacancy, and hold at low temperature while few guests are paired. But where a vacancy costs less than the binding energy, most guests on these sites are paired in equilibrium, so the one with equilibrium vacancies counts from the pair, and equals the migration barrier. Clusters aren't allowed for. A guest that prefers another sort of site has to pay that difference too. A removed host atom joins the host. A relaxation volume is by how much the defect would swell the crystal at a fixed shape (which the bulk modulus also assumes), and directions are on the conventional cell's three axes.", "known_errors": "Against measurements, the main method's activation energies were 7% off on average (0.23 eV, and at worst 32% too low, for Pt in Pt) for self-diffusion in 9 metals, and 6% off on average (0.22 eV, and at worst 17% too high, for Al in Zr) for 14 solutes in Ni, W, Ti and Zr. Differences between guests in one host were off by 0.28 eV, which is 74% of their mean size, and 10 of the 11 over 0.3 eV had the right sign. That misses our mark for the differences. The barrier wasn't checked apart from the other terms. In tests, a final mesh 1.6 times as dense moved 9 barriers by 0.01 eV on average (0.4% of their size, and 0.03 eV at most), and 21 vacancies' formation energies by 0.03 eV on average (1.4% of their size, and 0.13 eV at most). Cells of twice the size moved 14 barriers by 0.09 eV on average (3.0% of their size, and 0.39 eV at most), and 12 vacancies' formation energies by 0.07 eV on average (2.3% of their size, and 0.29 eV at most). VASP in our DFT code's place moved 7 barriers by 0.01 eV on average (0.3% of their size, and 0.02 eV at most), and 4 vacancies' formation energies by 0.01 eV on average (0.3% of their size, and 0.02 eV at most). The search can miss a lower path or form. Of 53 routes that a test searched again, twice as hard and with other potentials, 4 ended with a saddle or a resting form over 0.1 eV lower, and 2 with one that much higher, by up to 23% of the barrier. Binding energies are less sure in proportion. The denser mesh moved 7 of them by 0.03 eV on average (9% of their size, and 0.06 eV at most), and the larger cells moved 10 by 0.04 eV (10%, and 0.14 eV at most).", "doubts": ["Some of these results are doubtful; see the notes after them."], "host": {"name": "Ti", "structure": "hexagonal close-packed", "space_group": "P6_3/mmc (194)", "r²SCAN lattice constants, Å": [2.936, 2.936, 4.639], "r²SCAN bulk modulus, GPa": 117, "supercell": "96 sites, at least 11.74 Å from their images"}, "values": {"migration barrier, eV": {"r²SCAN": 1.35, "PBEsol": 1.27, "RPBE": 1.27, "optB86b-vdW": 1.26}, "vacancy's formation energy, eV": {"r²SCAN": 2.34, "PBEsol": 2.22, "RPBE": 2.08, "optB86b-vdW": 2.18}, "activation energy with equilibrium vacancies, eV": {"r²SCAN": 2.42, "PBEsol": 2.36, "RPBE": 2.23, "optB86b-vdW": 2.33}, "binding energy of the lowest pair, eV": {"r²SCAN": 1.26, "PBEsol": 1.13, "RPBE": 1.12, "optB86b-vdW": 1.11}, "activation energy at a fixed concentration of vacancies, eV": {"r²SCAN": 0.08, "PBEsol": 0.14, "RPBE": 0.15, "optB86b-vdW": 0.15}, "r²SCAN binding energy of a pair 5.05 Å apart, partly with the quicker settings, eV": 0.03, "the path's highest hop that moves the guest": {"in which": "an atom of Ti moves 2.8 Å and the guest moves 1.4 Å", "its top over the lowest pair, eV": {"r²SCAN": 1.35, "PBEsol": 1.28, "RPBE": 1.29, "optB86b-vdW": 1.27}}, "directions": "That barrier is for travel in all three dimensions.", "agreement": "r²SCAN, PBEsol, RPBE and optB86b-vdW put the migration barrier from 1.26 to 1.35 eV, a spread of 7% of r²SCAN's value."}, "rates": {"about": "Each is log₁₀ of a rate in s⁻¹, as ν exp(−E/kT) with that functional's energy. ν is 3.8 THz, the frequency in a sine-shaped well of the limiting hop's r²SCAN height, length and mass. That leaves out the entropy and the number of equivalent hops, which can add two or more decades, and an error of 0.1 eV is 0.75 decades at 400 °C.", "one pair's passages over the highest saddle": {"100 °C": {"r²SCAN": -5.6, "PBEsol": -4.6, "RPBE": -4.5, "optB86b-vdW": -4.5}, "400 °C": {"r²SCAN": 2.5, "PBEsol": 3.1, "RPBE": 3.1, "optB86b-vdW": 3.1}, "800 °C": {"r²SCAN": 6.3, "PBEsol": 6.6, "RPBE": 6.6, "optB86b-vdW": 6.7}}, "one guest atom's, with equilibrium vacancies": {"100 °C": {"r²SCAN": -20.1, "PBEsol": -19.3, "RPBE": -17.5, "optB86b-vdW": -18.8}, "400 °C": {"r²SCAN": -5.6, "PBEsol": -5.1, "RPBE": -4.1, "optB86b-vdW": -4.8}, "800 °C": {"r²SCAN": 1.2, "PBEsol": 1.5, "RPBE": 2.1, "optB86b-vdW": 1.7}}}, "the lowest form, in r²SCAN": {"form": "The guest lies off the sites, 1.42 Å from the nearest. Empty sites: Ti (1.4 Å from the guest), Ti (1.4 Å from the guest).", "guest's nearest atoms' distances, Å": {"Ti": [2.81, 2.81, 2.81, 2.81, 3.35, 3.36, 3.36, 3.36, 3.61, 3.62]}, "guest's moment, μB": 0.0, "relaxation volume, Å³": 7.4, "atoms around the guest (x y z from it, Å)": "Ti -2.42 -0.49 1.33; Ti 2.44 0.47 -1.31; Ti -0.79 2.34 1.34; Ti 0.81 -2.35 -1.31; Ti 0.84 3.02 -1.19; Ti -2.20 -2.24 -1.19; Ti 2.21 2.23 1.20; Ti -0.83 -3.03 1.20"}, "the highest saddle, in r²SCAN": {"on a hop in which": "an atom of Ti moves 2.8 Å and the guest moves 1.4 Å", "guest's nearest atoms' distances, Å": {"Ti": [2.91, 2.92, 2.94, 2.97, 3.07, 3.07, 3.11, 3.16, 3.16, 3.17, 3.18, 3.2]}, "guest's moment, μB": 0.04, "relaxation volume, Å³": 7.4, "atoms around the guest (x y z from it, Å)": "Ti -0.08 1.89 2.20; Ti -1.71 -0.83 2.22; Ti 1.34 -2.61 -0.19; Ti 2.94 0.31 -0.29; Ti -1.69 -2.55 -0.21; Ti 1.41 -0.80 -2.61; Ti 1.38 2.78 -0.20; Ti 1.97 -1.02 2.25; Ti -0.16 1.87 -2.54; Ti -1.70 -0.78 -2.56; Ti -1.68 2.69 -0.19; Ti -3.19 0.11 -0.20"}, "path": {"about": "Energies here are r²SCAN's with the quicker settings, over form A, which is the lowest with the final ones. These hops can be repeated without end, and each round advances the guest by 2.32 Å along [0 0 1] on average.", "forms": {"A": {"energy, eV": 0.0, "form": "The guest lies off the sites, 1.42 Å from the nearest. Empty sites: Ti (1.4 Å from the guest), Ti (1.4 Å from the guest)."}, "B": {"energy, eV": 1.23, "form": "The guest is on a site of Ti, 0.04 Å from its centre. Empty site: Ti (5.0 Å from the guest)."}, "C": {"energy, eV": 0.08, "form": "The guest lies off the sites, 1.44 Å from the nearest. Empty sites: Ti (1.4 Å from the guest), Ti (1.5 Å from the guest)."}}, "hops": [{"from": "A", "to": "B", "in which": "an atom of Ti moves 2.8 Å and the guest moves 1.4 Å", "top, eV": 1.38}, {"from": "B", "to": "C", "in which": "an atom of Ti moves 2.74 Å and the guest moves 1.41 Å", "top, eV": 1.3}, {"from": "C", "to": "B", "in which": "an atom of Ti moves 2.74 Å and the guest moves 1.41 Å", "top, eV": 1.3}, {"from": "B", "to": "A", "in which": "an atom of Ti moves 2.8 Å and the guest moves 1.4 Å", "top, eV": 1.38}]}, "notes_on_the_results": {"doubts": ["The final run for another saddle fell 0.13 eV into another electronic or magnetic state, and the atoms weren't relaxed again."]}, "run_times": ["r²SCAN relaxation of the perfect supercell, in our DFT code (96 atoms): 96 s on 16 vCPUs (AMD EPYC).", "r²SCAN single points at the full cutoff, on the fine mesh with a search for lower electronic states, and on the coarse mesh, in our DFT code, 2 runs (95 to 96 atoms): 514 to 851 s each on 16 vCPUs (AMD EPYC).", "single points in PBEsol, RPBE, optB86b-vdW, in our DFT code, 2 runs (95 to 96 atoms): 118 to 123 s each on 8 vCPUs (AMD EPYC).", "relaxations of a reference crystal or molecule in each functional, in our DFT code, 4 runs (2 atoms): 6 to 15 s each on 8 vCPUs (AMD EPYC).", "a search for forms and paths with the learned potential PET-OMat-S 1.0, which only proposes structures (95 atoms): 184 s on 8 vCPUs (Intel Xeon).", "a stretch of the search for the lowest path, which is many r²SCAN relaxations and elastic bands, in our DFT code (95 atoms): 151 s on one H100.", "r²SCAN single points at the full cutoff, on the fine mesh with a search for lower electronic states, and on the coarse mesh, in our DFT code, 7 runs (95 to 96 atoms): 81 to 145 s each on one H100.", "single points in PBEsol, RPBE, optB86b-vdW, in our DFT code, 2 runs (95 to 96 atoms): 23 to 122 s each on one H100.", "a search for single sites' forms with the learned potential PET-OMat-S 1.0, which only proposes structures, 2 runs (95 to 96 atoms): 39 to 112 s each on 4 vCPUs (AMD EPYC).", "r²SCAN relaxations of one site, in our DFT code, 2 runs (95 to 96 atoms): 159 to 255 s each on 8 vCPUs (AMD EPYC, Intel Xeon 6975P-C)."]}